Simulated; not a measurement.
{"formula": "Cs3Ag2CuF9", "space_group": "C2/m", "property": "magnetic ground state among collinear orders", "method": {"name": "r²SCAN+U (U = 3 eV on Cu)", "program": "dft", "known_error": "It can choose the wrong order, or give one to a crystal that really has none, and on three antiferromagnets of divalent Cu in our tests, r²SCAN with a U made the strongest coupling 1.3 to 1.9 times the measured one. Its competing phases and elements may have used any of our builds. Put on one zero, their energies agreed within 0.13 meV per atom in nine of ten, but about one magnetic run in fifty ended in another state."}, "notes": ["The moments are spins alone, and a site's is that within a sphere whose radius is about 0.4 of its atom's shortest bond.", "A label such as F2 counts that element's sites, in the structure's order.", "Where Cu is beyond divalent, the gap and the moments can be false: r²SCAN with a U gave both to LaCuO₃, whose films are paramagnetic metals (Wang et al., arXiv:2504.07369, 2025).", "With a U, an order of the d orbitals can distort a crystal far more than it really does."], "caution": "Some of these results are doubtful; see the notes after them.", "structure": {"cell": {"a": 10.736, "b": 6.139, "c": 7.567, "beta": 90.63}, "sites": [["Cs", "2a", 0, 0, 0], ["Cs", "4i", 0.331, 0, 0.6647], ["Ag", "4i", 0.3382, 0, 0.1723], ["Cu", "2c", 0, 0, 0.5], ["F", "2b", 0, 0.5, 0], ["F", "4e", 0.25, 0.25, 0], ["F", "4i", 0.1751, 0, 0.331], ["F", "8j", 0.0717, 0.2238, 0.6499]], "relaxed_in": "r²SCAN+U (U = 3 eV on Cu)", "starting_structure": "a calculated one from the Alexandria database"}, "values": {"magnetic_order": "antiferromagnetic", "kind_of_order_is_decided_in_this_method": false, "net_moment_μB_per_formula_unit": 0.0, "site_moments_μB": {"Ag": [0.43, -0.43], "Cu": [0.8, -0.8], "F2": [0.15, -0.15], "F3": [0.1, -0.1]}, "list_of_orders_from_another_structure_or_filling": [{"order": "the ground state's order (spins opposed in 2/3 of the Ag–Cu pairs at 4.30 Å and 1/3 of the Ag–Ag pairs at 4.46 Å)", "energy_meV_per_magnetic_atom": -2.1}, {"order": "parallel spins (0.2 μB on Ag and 1.0 μB on Cu)", "energy_meV_per_magnetic_atom": 0}, {"order": "spins opposed in half of the Ag–Cu pairs at 4.30 Å and none of the Ag–Ag pairs at 4.46 Å (0.3 μB on Ag and 1.0 μB on Cu)", "energy_meV_per_magnetic_atom": 11.6}]}, "ground_state": {"method": "r²SCAN+U", "program": "dft", "energy_above_hull_meV_per_atom": 19}, "notes_on_the_results": {"notes": ["By their coarse meshes of k-points, the list's energies can be several meV off.", "The runs in the list of orders had another structure, spin state or filling of the orbitals than the ground state, so their energies don't measure the coupling of its spins.", "The crystal's relaxation began in space group P-3m1 with 15 atoms in the primitive cell, and didn't keep that symmetry.", "The magnetic order is undecided, since the orders that were compared may have ended in different structures or states. The values are for the one that ends lowest. Spins are opposed in all of the Ag–Cu pairs at 4.30 Å and in all of the Ag–Ag pairs at 4.37 Å. The pairs that F bridges at over 140° are Ag–F–Cu at 4.30 Å (179°) and 4.42 Å (180°), 2/3 opposed; and Ag–F–Ag at 4.37 Å (180°) and 4.44 Å (180°), 1/3 opposed.", "This is the lowest state found from 15 collinear starts. The list's distances and energies, per Ag or Cu atom, are from rougher runs with fewer k-points, on the structure to which parallel spins first relaxed. With the two compared states relaxed and with the full k-points, this state lies 38 meV per Ag or Cu atom below the state whose large Cu spins are parallel. The list leaves out further states, from +14.1 up.", "This order ends lower than in the list, after a relaxation that strains the crystal by up to 1.0% and shifts atoms by up to 0.31 Å.", "Parallel spins gain 26 meV per Ag or Cu atom on leaving the crystal's symmetry, under which the electrons share a degenerate level's orbitals equally. That comes from filling some of those orbitals rather than others, together with the distortion, and mostly from the filling if the atoms hardly move. The comparison of the orders allows for it.", "The spins lie far apart for so large a coupling. So the final difference probably comes from a distortion or a state that only one of the orders reached.", "The electrons with a U may settle in several states, and this is the lowest that a search found in this cell. The orbitals with a U have less symmetry than the starting structure, and the atoms were free to follow.", "The crystal has moments on Ag, which has no U, and in our tests on such compounds so narrow a gap in r²SCAN+U was typically a seventh of HSE06's."]}}